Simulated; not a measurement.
{"formula": "BiMnO(PO4)", "space_group": "P-1", "property": "refractive index and optical absorption", "method": {"name": "r²SCAN+U by independent particles, moved to HSE06's gap, without excitons, local fields, phonons or spin–orbit coupling", "program": "dft", "known_error": "We have no test on magnets, and in our tests on 54 other crystals with direct gaps over 1.2 eV, it missed the refractive index measured below the gap by 3% on average."}, "notes": ["In a magnet one shift for all transitions is crude, and those within an ion's own shell, which colour many such crystals, are missing. If p, d or f levels of Bi form a band edge, spin–orbit coupling mixes them, which can brighten a weak or forbidden transition, though not one that parity forbids, and can shrink the spread between polarisations.", "Spin–orbit coupling, which is left out, narrows the band gap by an estimated 0.37 eV, and may move the onsets by as much.", "The onsets share the error of HSE06's gap. In our tests on 44 magnetic insulators of 3d metals, HSE06 missed the measured gap, mostly an edge of absorption, by 0.7 eV on average, and was usually too wide.", "The remaining notes are on the crystal's structure and ground state.", "In our tests on oxides of divalent Mn or Ni, the gap in r²SCAN with a U was mostly too narrow, by up to 1.8 eV.", "With spin–orbit coupling a gap in r²SCAN+U is usually too narrow, so it needn't be nearer the real one than the gap without.", "r²SCAN+U can choose the wrong magnetic order, or give one to a crystal that really has none."], "values": {"refractive_index_at_long_wavelengths": 1.93, "electronic_permittivity": 3.73, "refractive_index_at_589_nm": 1.97, "refractive_index_at_589_nm_by_polarisation": {"perpendicular to the ab plane": 1.94, "at 40° from b": 1.98, "at 48° from a": 2.01}, "birefringence_at_long_wavelengths": 0.064, "birefringence_at_589_nm": 0.071, "abbe_number": 31, "onset_of_direct_absorption_at_1_per_μm_eV": 4.24, "onset_above_band_gap_eV": 0.15, "onset_of_direct_absorption_at_10_per_μm_eV": 5.35, "direct_absorption_at_589_nm_per_μm": 0, "efficiency_of_an_ideal_solar_cell_0.5_μm_thick_by_direct_absorption_percent": 0.0}, "structure": {"cell": {"a": 5.322, "b": 6.748, "c": 6.792, "alpha": 110.26, "beta": 107.37, "gamma": 97.79}, "sites": [["Bi", "2i", 0.105, 0.2695, 0.047], ["Mn", "2i", 0.3298, 0.8718, 0.7085], ["P", "2i", 0.3349, 0.3247, 0.6212], ["O", "2i", 0.1063, 0.2815, 0.395], ["O", "2i", 0.2207, 0.176, 0.7219], ["O", "2i", 0.2626, 0.9998, 0.0451], ["O", "2i", 0.4057, 0.7285, 0.4106], ["O", "2i", 0.4048, 0.5695, 0.7833]], "relaxed_in": "r²SCAN+U (U = 1.7 eV on Mn)", "starting_structure": "a calculated one from the Open Quantum Materials Database"}, "ground_state": {"method": "r²SCAN+U", "program": "dft", "energy_above_hull_meV_per_atom": 0, "magnetic_order": "antiferromagnetic"}, "notes_on_the_results": {"notes": ["Every transition is moved up by 0.86 eV, which makes the least direct gap 4.18 eV, as in HSE06. The band gap in HSE06 is 4.09 eV, and without phonons nothing is absorbed between the two.", "The transition across r²SCAN+U's least direct gap is weak: its Kane energy 2|p|²/m is 0.02 eV, as a mean over polarisations. The first transition at that point whose mean Kane energy is 1 eV or more lies 1.50 eV higher.", "Some polarisation reaches 1 per μm at 4.23 eV, and at 4.38 eV all of them do, a spread of 0.15 eV. The first polarisation lies at 40° from a and the last at 21° from b, 84° apart.", "Up to 11 eV, the mean ε₂, smoothed by 0.1 eV, has a peak of 4.4 at 7.3 eV."]}, "run_times": {"this_property": ["HSE06 single point with band energies (32 atoms, 16 k-points, bands at 6 k-points, spin-polarised): 74 s on 16 vCPUs (AMD EPYC).", "r²SCAN+U single point with independent-particle optics (32 atoms, 105 k-points, 242 bands, k·p interpolation between the k-points, spin-polarised): 3.6 min on 16 vCPUs (AMD EPYC).", "r²SCAN+U single point with independent-particle optics (32 atoms, 105 k-points, 1 k-point for the optics, 70 empty bands, spin-polarised): 65 s on 16 vCPUs (AMD EPYC).", "Together these used 94 vCPU-minutes."]}}